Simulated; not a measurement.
{"formula": "CsNbB2O6", "space_group": "Pmn2_1", "property": "relaxed structure and ground state", "method": {"name": "optB86b-vdW", "program": "VASP 6.6.1", "in_general": "The crystal is relaxed with density functional theory in VASP, a plane-wave PAW code, using optB86b-vdW, a nonlocal van der Waals functional, with spin. DFT starts from a learned potential's guess (PET-MAD or PET-OMat) where that lies near the starting structure, and from the starting structure too where the guess goes far. A few collinear magnetic orders are tried wherever a moment survives, and the relaxation keeps the starting symmetry unless such an order lowers it. All this is at 0 K, for perfectly ordered crystals, without zero-point energy, spin–orbit coupling or a Hubbard U. VASP gives the energies, forces and stresses, and our own optimiser moves the atoms and the cell, with the stress corrected for the finite cutoff."}, "structure": {"cell": {"a": 7.592, "b": 3.976, "c": 9.721}, "sites": [["Cs", "2a", 0, 0.042, 0], ["Nb", "2a", 0, 0.3654, 0.3934], ["B", "4b", 0.1638, 0.5154, 0.6813], ["O", "2a", 0, 0.5472, 0.7476], ["O", "2a", 0, 0.9101, 0.3934], ["O", "4b", 0.1778, 0.4194, 0.5475], ["O", "4b", 0.1907, 0.4095, 0.2575]], "relaxed_in": "optB86b-vdW", "starting_structure": "a measured one from the Crystallography Open Database", "before_relaxation": {"space_group": "Pmn2_1", "cell": {"a": 7.527, "b": 3.988, "c": 9.717}, "sites": [["Cs", "2a", 0, 0.073, 0], ["Nb", "2a", 0, 0.3852, 0.3913], ["B", "4b", 0.1633, 0.509, 0.6784], ["O", "2a", 0, 0.535, 0.7453], ["O", "2a", 0, 0.94, 0.3904], ["O", "4b", 0.1782, 0.446, 0.5432], ["O", "4b", 0.1902, 0.437, 0.2677]]}}, "values": {"volume_Å3_per_atom": 14.67, "density_g_per_cm3": 3.89, "formation_energy_eV_per_atom": -2.652, "band_gap_eV": 3.23, "least_direct_gap_eV": 3.42, "magnetic_order": "none"}, "measured": ["Measured at an unlisted temperature: a = 7.527 Å, b = 3.988 Å and c = 9.717 Å (Akella and Keszler, Journal of Solid State Chemistry, 1995; COD 1510644). The relaxed volume is 0.6% larger. In the measured cell, the relaxed fractional coordinates put every atom within 0.15 Å of its measured place."], "notes_on_the_results": {"notes": ["Relaxed CsNbB₂O₆: space group Pmn2_1, 20 atoms in the primitive cell, 14.67 Å³ per atom, 3.89 g/cm³", "Neighbours: Cs has 8 O at 3.09 to 3.28 Å [5 more O at 3.78 to 3.86 Å]. Nb has 6 O at 1.81 to 2.17 Å [NbO₆ octahedron, uneven bonds, angles 83 to 96°]. B has 3 O (2 at 1.36 and 1 at 1.41 Å). O1 has 2 B at 1.41 Å (124° apart) and 2 Cs at 3.14 and 3.17 Å. O2 has 2 Nb at 1.81 and 2.17 Å (180° apart). O3 has 1 B at 1.36 Å, 1 Nb at 2.03 Å (B–O–Nb 133°) and 2 Cs at 3.09 and 3.28 Å. O4 has 1 B at 1.36 Å, 1 Nb at 1.97 Å (B–O–Nb 169°) and 1 Cs at 3.24 Å. The shortest Cs–B distance is 3.57 Å, Cs–Cs 3.98 Å and Nb–Nb 3.98 Å.", "DFT ends in this structure both from the starting structure and from a learned potential's guess.", "Formation energy: −2.652 eV per atom, from bcc Cs (space group Im-3m), bcc Nb (space group Im-3m), α-rhombohedral B (space group R-3m) and O₂ molecules.", "Magnetism: no moments survive from a start with parallel spins.", "Band gap (optB86b-vdW): 3.23 eV, indirect, from the zone-boundary point k = (0, 0.5, 0) to Γ. The least direct gap is 3.42 eV, at Γ. Here k is in the reciprocal axes of the conventional cell."]}, "run_times": {"this_calculation": ["VASP, optB86b-vdW single point, 3 runs (20 atoms): from 56 s (16 k-points, spin-polarised, light settings) to 94 s (72 k-points) on 32 vCPUs, summing to 3.7 min.", "The learned potential PET-OMat, finite-difference Hessian to precondition DFT's relaxation, 2 runs (20 atoms): 9 to 14 s each on 4 vCPUs (AMD EPYC).", "VASP, optB86b-vdW relaxation, 2 runs (20 atoms): 3.2 min (12 k-points, 7 steps) and 4.0 min (16 k-points, 5 steps) on 32 vCPUs.", "VASP, optB86b-vdW single point with band energies (20 atoms, 36 k-points, bands at 96 k-points): 3.8 min on 32 vCPUs (AMD EPYC).", "Together these used 7.8 vCPU-hours."]}}